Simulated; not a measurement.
{"formula": "AuGeTe", "space_group": "P2_1/c", "property": "electric field gradients and quadrupole couplings", "method": {"name": "r²SCAN+rVV10", "program": "dft", "known_error": "These runs use's own PAW data, which differ from the ground state's."}, "notes": ["The gradients are for atoms at rest. Vzz is the tensor's principal value of largest size. A coupling is the size of eQVzz/h, for the isotope's tabulated quadrupole moment Q (Stone, IAEA, INDC(NDS)-0833, 2021).", "Spin–orbit coupling is left out, which can move the gradients at and beside Au and Te. In our tests it moved some heavy elements' by next to nothing, and Bi's in Bi₂Se₃ by over half."], "caution": "Some of these results are doubtful; see the notes after them.", "structure": {"cell": {"a": 6.882, "b": 6.931, "c": 6.844, "beta": 114.26}, "sites": [["Au", "4e", 0.2411, 0.0265, 0.1107], ["Ge", "4e", 0.1831, 0.1493, 0.4299], ["Te", "4e", 0.2545, 0.6346, 0.2402]], "relaxed_in": "r²SCAN+rVV10", "starting_structure": "a calculated one from the Alexandria database"}, "values": {"sites": {"Au": {"Vzz_1e21_V_per_m2": 21.3, "asymmetry": 0.24, "Vzz_axis": "at 83° to its shortest bond (to Ge)", "isotope": "197Au", "quadrupole_coupling_size_MHz": 282, "highest_NQR_line_MHz": 143}, "Ge": {"Vzz_1e21_V_per_m2": -13.4, "asymmetry": 0.35, "isotope": "73Ge", "quadrupole_coupling_size_MHz": 63.3, "highest_NQR_line_MHz": 10.4}, "Te": {"Vzz_1e21_V_per_m2": -3.56, "asymmetry": 0.86}}}, "ground_state": {"method": "r²SCAN+rVV10", "program": "dft", "energy_above_hull_meV_per_atom": 49, "magnetic_order": "none"}, "notes_on_the_results": {"notes": ["By Löwdin's projections in the DFT code, Au's d orbitals hold 9.63 electrons, and dxy + dx²−y² − (dxz + dyz)/2 − dz² is −0.16, with z along the axis of Vzz. These counts move charge from anions to cations, so they compare only between sites with like neighbours, and to about 0.03 electron. A positive imbalance makes Vzz more positive, but uneven p orbitals, which aren't counted, often outweigh it.", "The gradient at Au is less sure than the known error says. Those of linear gold(I) were 11 to 38% too small, and those of square-planar gold(III) up to 1.9 mm/s off, most of all where the measured one is near zero.", "At Ge and Te, a coarser mesh of k-points may change the gradient by up to a quarter, or by 0.04 × 10²¹ V/m² where it is small.", "Where the asymmetry is near 1, Vzz's sign and axis say little.", "The remaining notes are on the crystal's structure and ground state.", "Another structure of this formula, one from Alexandria in space group Pmn2_1, lies 10 meV per atom below the crystal."]}, "run_times": {"this_property": ["r²SCAN+rVV10 single point with electric field gradients (12 atoms, 650 k-points): 49 s on 16 vCPUs (Intel Xeon).", "r²SCAN+rVV10 single point with electric field gradients on a coarser k-mesh as a check (12 atoms, 300 k-points): 73 s on 4 vCPUs (Intel Xeon).", "r²SCAN+rVV10 single point (12 atoms, 300 k-points): 45 s on 16 vCPUs (Intel Xeon).", "Together these used 30 vCPU-minutes."]}}